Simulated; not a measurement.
{"formula": "LiFeV(P2O7)2", "space_group": "P1", "property": "orbital make-up of the electronic states", "method": {"name": "r²SCAN+U (U = 2.5 eV on Fe and 1 eV on V), with Löwdin's projections of the states", "program": "our DFT code", "known_error": "In our tests on eleven compounds of Cr to Ni, VASP's U, which acts on other orbitals than our DFT code's, gave the d states 1 to 9 points more of the valence edge, in one made the lowest empty state another band's, and moved the d states' centre up by up to 0.4 eV and the anion's p down by up to 0.6 in the five where those were compared, while another choice of orbitals often changes a share by 10 to 60% of itself."}, "notes": ["Our DFT code projects the states on free atoms' orbitals, made orthogonal by Löwdin's method, and our own script averages over energy, so counts and shares are approximate.", "A shell's centre is the mean energy of the middle 80% of its filled states, over all its element's atoms, and its marks are the means around their 10% and 90% points. Its count includes its share of the bonds, so a formally empty shell has one too.", "What a shell has below the lowest energy that is counted, as in the 2s bands of N, O and F, is left out, so its count can be short.", "Energies are from the valence-band top, and states are counted down to −12 eV. A shell may have gaps between its marks, so its centre is a mean and needn't be a level. Weight in a distant band can pull a mark far out, and the centre too.", "The U lowers the filled states of the shell that it acts on and raises the empty ones, so these figures depend on its size.", "The shares of the highest filled and the lowest empty state are means over any states that are degenerate with them. Those within 0.3 eV can differ, since a flatter band nearby can outweigh that state.", "The rest of the states lies in shells that aren't named, such as most elements' outer s, or in no orbital, as between the atoms. Most metals' empty p shells aren't projected on, so their neighbours' counts and shares take in part of that weight.", "The remaining notes are on the crystal's structure and ground state.", "In our tests on oxides, the gap in r²SCAN with a U missed measured ones by 0.5 eV on average, and was about as often too wide as too narrow.", "r²SCAN+U can choose the wrong magnetic order, or give one to a crystal that really has none."], "caution": "The crystal's structure or ground state is in some doubt; see the notes after the results.", "values": {"filled_shells": {"Fe 3d": {"electrons_per_atom": 5.6, "centre_eV": -6.13, "lower_mark_eV": -7.9, "upper_mark_eV": -2.3}, "V 3d": {"electrons_per_atom": 2.9, "centre_eV": -3.47, "lower_mark_eV": -7.4, "upper_mark_eV": -0.1}, "P 3p": {"electrons_per_atom": 1.1, "centre_eV": -5.94, "lower_mark_eV": -9.2, "upper_mark_eV": -2.8}, "O 2p": {"electrons_per_atom": 5.0, "centre_eV": -3.57, "lower_mark_eV": -7.4, "upper_mark_eV": -1.2}}, "shares_within_0.3_eV_of_the_valence_band_top_percent": {"V 3d": 62, "O 2p": 34, "P 3p": 1, "the rest": 3}, "shares_within_0.3_eV_of_the_conduction_band_bottom_percent": {"V 3d": 76, "O 2p": 20, "P 3p": 2, "the rest": 2}, "shares_of_the_highest_filled_state_percent": {"V 3d": 61, "O 2p": 35, "P 3p": 1, "the rest": 3}, "shares_of_the_lowest_empty_state_percent": {"V 3d": 80, "O 2p": 15, "P 3p": 2, "the rest": 3}, "other_spins_edge_below_the_valence_band_top_eV": 0.55, "other_spins_edge_above_the_conduction_band_bottom_eV": 0.85, "top_and_bottom_have_opposite_spins": false}, "structure": {"cell": {"a": 4.823, "b": 6.932, "c": 8.025, "alpha": 90.17, "beta": 90.77, "gamma": 107.61}, "sites": [["Li", "1a", -0.0001, -0.0012, 0.0005], ["Fe", "1a", 0.049, 0.0563, 0.3695], ["V", "1a", 0.622, 0.6001, 0.8591], ["P", "1a", 0.0682, 0.4218, 0.083], ["P", "1a", 0.2332, 0.847, 0.6817], ["P", "1a", 0.4392, 0.811, 0.1863], ["P", "1a", 0.6234, 0.2375, 0.5898], ["O", "1a", 0.1138, 0.836, 0.5081], ["O", "1a", 0.229, 0.935, 0.176], ["O", "1a", 0.2521, 0.5789, 0.2168], ["O", "1a", 0.2599, 0.413, 0.9341], ["O", "1a", 0.4239, 0.7068, 0.7039], ["O", "1a", 0.4342, 0.2384, 0.439], ["O", "1a", 0.4384, 0.0704, 0.7213], ["O", "1a", 0.587, 0.8115, 0.0169], ["O", "1a", 0.6572, 0.8662, 0.326], ["O", "1a", 0.701, 0.4322, 0.6928], ["O", "1a", 0.8131, 0.4952, 0.0275], ["O", "1a", 0.8957, 0.1831, 0.5516], ["O", "1a", 0.9686, 0.2189, 0.1669], ["O", "1a", 1.0032, 0.8109, 0.8172]], "relaxed_in": "r²SCAN+U (U = 2.5 eV on Fe and 1 eV on V)", "starting_structure": "a calculated one from the Materials Project"}, "ground_state": {"method": "r²SCAN+U", "program": "our DFT code", "energy_above_hull_meV_per_atom": 8, "magnetic_order": "ferromagnetic", "kind_of_order_is_decided_in_this_method": false}, "notes_on_the_results": {"notes": ["The remaining notes are on the crystal's structure and ground state.", "The magnetic order is undecided, since the lowest states are too close to rank with confidence.", "The gap depends on the order: in r²SCAN+U and on the same k-points, another state, with opposed spins and no net moment, has a gap that is 0.18 eV wider.", "The electrons with a U may settle in several states, and this is the lowest that a search found in this cell."]}, "run_times": {"this_property": ["Our DFT code, r²SCAN+U single point with density of states (21 atoms, 72 k-points, 756-point k-mesh for the density of states, spin-polarised): 2.3 min on 16 vCPUs (AMD EPYC)."]}}